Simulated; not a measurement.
{"material": "amorphous Hf₇₂Sr₁₈Mg₁₀ oxide", "family": "amorphous high-κ oxides", "design": {"base": "Hf", "second": "Sr", "second_percent": 18, "third": "Mg", "third_percent": 10, "fourth": null, "fourth_percent": 0, "nitrogen": 0}, "nominal_atomic_percent": {"Hf": 26.47, "Mg": 3.68, "O": 63.24, "Sr": 6.62}, "method": "One cell of this glass, which learned potentials quenched from the melt and DFT then relaxed. One cell's values scatter about the glass's. Springs kept the hot anions from pairing. So fast a quench leaves more disorder than a real glass has, and the composition may really crystallise or unmix. VASP then calculated the cells in r²SCAN+rVV10 at one k-point, without spin. A cell counts as relaxed if no force is over 0.15 eV/Å. A learned potential proposes how the ions follow a strain or a field, and directions in which it slides are pinned. That can leave one cell's modulus a fifth too high. The moduli are Voigt's averages, an upper bound. Neighbours are counted within 1.32 times the cation's usual distance to its three nearest anions, and their means are over the cations. The mean bond length averages each kind of bond's median. The formation energy is from the elements' crystals and molecules, whose runs had their own cutoff and k-meshes, with no correction. The electrons' responses are plain r²SCAN's. The spectrum is of independent electrons on a finer mesh, with the empty bands raised by HSE06's shift. Tauc's line is fitted where α is 30,000 to 200,000 per cm, and no gap is given where it ends well below the cells' lowest transitions. The index is at 633 nm, from ε∞ in a finite field, with that spectrum's dispersion.", "check_against_measurements": {"summary": "Against measurements on dense films and bulk glasses of oxides and oxynitrides, this method's mean error, and its root-mean-square error in a change, were: density 1% low and 5% (45 cases); Young's modulus 18% low and 21% (29 cases); index 1% high and 3% (34 cases); dielectric constant κ 3% low and 37% (76 cases); Tauc gap 13% low and 23% (31 cases, and 1 with no value). Over amorphous materials of all sorts, they were 1% high and 2% for 50 bond lengths, and 1% high and 13% for 53 coordination numbers. No formation energy or thermal conductivity was compared.", "properties": {"density": {"bar": "met", "least_change_taken_as_resolved": "12%"}, "Young's modulus": {"bar": "missed, with an error in a change of 21% (23% among films), against a bar of 11% and 64% for predicting no change", "least_change_taken_as_resolved": "26%"}, "refractive index": {"bar": "missed, with an error in a change of 4.1% among films, against a bar of 3.5% and 19% for predicting no change", "least_change_taken_as_resolved": "7%"}, "dielectric constant κ": {"bar": "missed, with an error in a change of 37% (45% among films), against a bar of 15% and 90% for predicting no change", "least_change_taken_as_resolved": "57%"}, "Tauc gap": {"bar": "missed, with an error in a change of 23%, against a bar of 9% and 39% for predicting no change", "least_change_taken_as_resolved": "26%"}, "mean bond length": {"bar": "missed, with an error in a change of 2.7% among films, against a bar of 2% and 22% for predicting no change", "least_change_taken_as_resolved": "4%"}, "mean coordination number": {"bar": "missed, with an error in a change of 13% (15% among films), against a bar of 10% and 69% for predicting no change", "least_change_taken_as_resolved": "17%"}}}, "atoms_in_the_cell": {"Hf": 27, "Mg": 4, "O": 65, "Sr": 7}, "density_g_per_cm3": 7.933, "youngs_modulus_gpa": 113.681, "mean_coordination": 6.289, "mean_bond_length_angstrom": 2.21, "formation_energy_ev_per_atom": -3.613, "static_dielectric_constant": 16.788, "refractive_index": 1.981, "tauc_gap_ev": 5.539, "bulk_modulus_gpa": 100.501, "shear_modulus_gpa": 43.341, "electronic_dielectric_constant": 3.814, "hse06_gap_between_levels_at_gamma_ev": 4.975, "failures": [], "structure_from_the_learned_potential": {"cubic_cell_side_angstrom": 11.148, "positions_angstrom": {"Hf": [[2.56, 4.09, 2.52], [4.505, 9.609, 10.892], [4.955, 9.42, 3.609], [7.206, 3.773, 2.406], [6.504, 1.04, 4.333], [2.94, 4.047, 8.3], [6.416, 4.022, 8.293], [1.361, 4.156, 5.326], [10.645, 0.865, 4.842], [8.781, 0.028, 2.243], [8.548, 10.048, 10.134], [6.431, 6.803, 5.373], [5.059, 9.687, 7.058], [8.181, 2.237, 10.3], [1.834, 6.88, 9.753], [5.304, 3.954, 5.157], [1.217, 10.22, 10.705], [0.359, 6.614, 6.981], [5.0, 5.257, 10.964], [8.711, 8.136, 7.352], [3.002, 7.12, 5.036], [10.511, 5.623, 2.979], [1.215, 9.764, 7.133], [10.452, 8.185, 1.123], [1.407, 0.452, 2.078], [7.487, 0.697, 7.377], [6.378, 7.71, 9.353]], "Mg": [[7.877, 9.357, 4.47], [4.638, 1.563, 9.061], [10.82, 8.741, 4.6], [10.414, 2.883, 1.605]], "O": [[0.627, 6.869, 0.166], [10.857, 5.49, 5.141], [10.482, 9.371, 10.416], [2.096, 5.815, 3.696], [1.253, 8.039, 5.642], [8.408, 0.49, 0.322], [11.116, 2.805, 4.794], [4.65, 0.264, 3.963], [2.741, 2.335, 9.126], [3.116, 3.474, 4.485], [0.816, 5.422, 8.694], [6.643, 1.98, 8.772], [9.399, 6.427, 1.422], [6.643, 5.046, 6.574], [0.606, 4.301, 2.114], [0.615, 0.851, 0.158], [6.569, 2.358, 5.883], [4.772, 8.925, 8.854], [2.644, 8.616, 10.575], [9.178, 4.112, 2.822], [8.439, 7.849, 9.465], [8.373, 3.734, 8.679], [7.728, 9.924, 8.133], [0.525, 0.393, 6.502], [4.906, 3.659, 9.698], [6.946, 4.946, 4.173], [8.942, 1.232, 6.044], [5.114, 7.279, 10.946], [10.986, 7.597, 3.047], [3.15, 8.573, 3.668], [6.91, 2.749, 0.641], [4.923, 0.282, 10.454], [5.171, 0.459, 7.418], [2.526, 2.171, 2.049], [4.611, 5.833, 4.909], [8.946, 0.729, 9.018], [2.204, 5.723, 6.472], [3.459, 5.123, 1.152], [7.002, 10.549, 3.081], [9.787, 3.175, 10.945], [8.808, 9.298, 1.32], [6.554, 5.67, 9.504], [6.491, 8.044, 3.724], [4.911, 9.171, 1.681], [6.74, 10.517, 5.71], [0.692, 9.601, 1.576], [5.577, 2.814, 3.397], [1.306, 0.152, 4.054], [2.883, 10.747, 0.886], [4.798, 8.252, 5.55], [7.95, 1.762, 3.115], [6.585, 7.701, 7.289], [9.625, 6.354, 7.553], [4.484, 3.642, 7.07], [3.404, 5.713, 9.5], [8.368, 7.682, 5.396], [10.393, 8.973, 6.684], [1.447, 10.733, 8.832], [9.615, 10.255, 4.045], [1.535, 3.212, 7.007], [6.325, 5.236, 1.342], [3.118, 9.979, 6.589], [6.693, 9.296, 10.668], [1.17, 7.997, 8.272], [10.529, 1.139, 2.547]], "Sr": [[4.747, 1.347, 1.379], [8.845, 3.869, 5.748], [0.339, 1.771, 8.844], [9.592, 5.48, 9.934], [2.961, 1.13, 5.716], [7.016, 7.586, 1.48], [2.558, 7.598, 1.712]]}}, "structure_relaxed_by_dft": {"cubic_cell_side_angstrom": 11.12, "positions_angstrom": {"Hf": [[2.547, 4.03, 2.63], [4.45, 9.608, 10.881], [4.887, 9.395, 3.588], [7.23, 3.821, 2.456], [6.471, 1.041, 4.302], [2.99, 3.922, 8.43], [6.372, 3.966, 8.248], [1.389, 4.186, 5.443], [10.559, 0.874, 4.801], [8.734, 0.053, 2.221], [8.495, 9.992, 10.141], [6.36, 6.801, 5.357], [5.051, 9.64, 7.05], [8.131, 2.212, 10.267], [1.786, 6.842, 9.662], [5.267, 3.94, 5.165], [1.204, 10.164, 10.64], [0.223, 6.765, 6.916], [5.099, 5.139, 10.998], [8.59, 8.07, 7.372], [2.947, 7.105, 5.078], [10.595, 5.649, 3.05], [1.205, 9.726, 7.076], [10.463, 8.143, 1.13], [1.348, 0.536, 1.971], [7.461, 0.688, 7.35], [6.274, 7.663, 9.364]], "Mg": [[7.91, 9.328, 4.437], [4.648, 1.472, 9.044], [0.974, 9.128, 3.721], [10.355, 2.982, 1.599]], "O": [[0.568, 6.855, 0.101], [10.836, 5.49, 5.179], [10.458, 9.321, 10.386], [2.052, 5.723, 3.774], [1.19, 8.156, 5.513], [8.26, 0.499, 0.297], [0.124, 2.787, 4.752], [4.607, 0.256, 3.957], [2.754, 2.192, 9.19], [3.136, 3.452, 4.594], [0.607, 5.57, 8.629], [6.619, 1.944, 8.769], [9.351, 6.524, 1.629], [6.567, 5.047, 6.564], [0.641, 4.337, 2.045], [0.544, 0.838, 0.102], [6.528, 2.335, 5.893], [4.699, 8.921, 8.867], [2.595, 8.573, 10.591], [9.198, 4.138, 2.835], [8.34, 7.786, 9.487], [8.355, 3.675, 8.553], [7.619, 9.874, 8.138], [0.499, 0.382, 6.422], [4.872, 3.581, 9.677], [6.908, 4.965, 4.182], [8.926, 1.269, 6.017], [5.035, 7.163, 10.945], [0.194, 7.521, 2.902], [2.99, 8.533, 3.586], [6.845, 2.871, 0.594], [5.001, 0.284, 10.477], [5.185, 0.436, 7.408], [2.54, 2.131, 2.154], [4.549, 5.82, 4.891], [8.918, 0.686, 8.99], [2.142, 5.827, 6.493], [3.678, 4.901, 1.34], [6.936, 10.522, 3.041], [9.733, 3.176, 10.893], [8.812, 9.322, 1.252], [6.512, 5.606, 9.457], [6.43, 8.051, 3.712], [4.792, 9.056, 1.677], [6.745, 10.497, 5.687], [0.695, 9.631, 1.647], [5.565, 2.829, 3.405], [1.254, 11.097, 3.954], [2.853, 10.804, 0.786], [4.709, 8.257, 5.484], [7.894, 1.781, 3.055], [6.417, 7.673, 7.291], [9.446, 6.262, 7.447], [4.463, 3.616, 7.098], [3.26, 5.531, 9.716], [8.252, 7.676, 5.43], [10.418, 8.752, 7.13], [1.425, 10.701, 8.788], [9.54, 10.346, 3.978], [1.524, 3.242, 7.135], [6.458, 5.306, 1.354], [3.126, 9.994, 6.542], [6.616, 9.232, 10.675], [1.536, 7.962, 8.088], [10.492, 1.216, 2.503]], "Sr": [[4.736, 1.485, 1.311], [8.837, 4.002, 5.88], [0.279, 1.732, 8.813], [9.51, 5.462, 9.848], [2.907, 1.118, 5.654], [7.02, 7.63, 1.489], [2.739, 7.313, 1.6]]}}, "run_times": ["melt and quench on the learned potential PET-MAD-S 1.6 (with VASP's single points, to correct its pressure), 6 runs (98 to 103 atoms): 6,300 to 7,279 s each on 4 vCPUs (AMD EPYC, Intel Xeon).", "r²SCAN+rVV10 relaxation in VASP, 6 runs (98 to 103 atoms): 279 to 2,348 s each on 16 vCPUs (AMD EPYC, Intel Xeon).", "r²SCAN response to a field in VASP, 4 runs (98 to 103 atoms): 1,001 to 2,096 s each on 16 vCPUs (AMD EPYC, Intel Xeon).", "r²SCAN+rVV10 force constants in VASP, 4 runs (98 to 103 atoms): 573 to 1,293 s each on 16 vCPUs (AMD EPYC, Intel Xeon).", "r²SCAN+rVV10 elastic constants in VASP, 6 runs (98 to 103 atoms): 918 to 2,451 s each on 16 vCPUs (AMD EPYC, Intel Xeon).", "HSE06 levels in VASP, 4 runs (98 to 103 atoms): 235 to 294 s each on 16 vCPUs (AMD EPYC, Intel Xeon).", "r²SCAN optical spectrum in VASP, 4 runs (98 to 103 atoms): 636 to 1,238 s each on 16 vCPUs (AMD EPYC, Intel Xeon)."]}